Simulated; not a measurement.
{"formula": "SrCuBiAs", "space_group": "P4/nmm", "property": "relaxed structure and formation energy", "method": {"name": "r²SCAN+rVV10", "program": "dft"}, "notes": ["A learned potential took the relaxation's first steps, and DFT finished it. No distortion of lower symmetry was looked for, except any that an order of spins or orbitals brings, so the crystal may be unstable against one.", "The values with spin–orbit coupling rest on a further run, with no atom moved. All the others leave it out.", "The hull is built from a list of measured and predicted phases of these elements, in the same method. Most of those were relaxed by a learned potential and then loosely by DFT, which in a few left the potential's cell as it was.", "In our tests the cohesive energies of 22 transition metals missed by 0.4 eV per atom on average, and a compound carries its elements' errors in proportion.", "Without spin–orbit coupling, which lowers free atoms of Tl, Pb, Bi and Po, the cohesive energy is too high.", "Our list of phases has no other structure of this formula, so none was compared."], "structure": {"origin_choice": 2, "cell": {"a": 4.325, "c": 10.639}, "sites": [["Sr", "2c", 0.25, 0.25, 0.226], ["Cu", "2a", 0.75, 0.25, 0], ["Bi", "2b", 0.75, 0.25, 0.5], ["As", "2c", 0.25, 0.25, 0.8816]], "relaxed_in": "r²SCAN+rVV10", "before_relaxation": {"source": "a calculated one from the Alexandria database", "space_group": "P4/nmm", "origin_choice": 2, "cell": {"a": 4.381, "c": 10.764}, "sites": [["Sr", "2c", 0.25, 0.25, 0.2238], ["Cu", "2a", 0.75, 0.25, 0], ["Bi", "2b", 0.75, 0.25, 0.5], ["As", "2c", 0.25, 0.25, 0.8804]]}}, "values": {"formation_energy_eV_per_atom": -0.618, "energy_above_hull_meV_per_atom": 94, "cohesive_energy_eV_per_atom": 3.54, "band_gap_eV": 0.0, "states_at_fermi_level_per_eV_per_atom": null, "unenhanced_sommerfeld_coefficient_mJ_per_K2_per_mol_of_atoms": null, "density_g_per_cm3": 7.26, "volume_Å3_per_atom": 24.88, "magnetic_order": "none", "formation_energy_with_spin_orbit_eV_per_atom": -0.623, "band_gap_with_spin_orbit_eV": 0.0, "states_at_fermi_level_with_spin_orbit_per_eV_per_atom": null, "dimensions_of_bonding": 3, "is_polar": false, "nearest_neighbours_Å": {"Cu–As": 2.5, "Bi–Bi": 3.06, "Sr–Cu": 3.23}, "neighbours": {"Sr": "4 Cu at 3.23 Å, 4 As at 3.27 Å and 4 Bi at 3.63 Å [1 more As at 3.66 Å]", "Cu": "4 As at 2.50 Å, 4 Cu at 3.06 Å and 4 Sr at 3.23 Å [CuAs₄ tetrahedron, angles 105 to 120°]", "Bi": "4 Bi at 3.06 Å and 4 Sr at 3.63 Å", "As": "4 Cu at 2.50 Å and 4 Sr at 3.27 Å"}, "lowest_mixture_of_other_formulas": [{"formula": "SrCuAs", "space_group": "P6_3/mmc", "share_of_atoms": 0.75, "formation_energy_eV_per_atom": -0.949, "structure_is_from": "the Materials Project"}, {"formula": "Bi", "share_of_atoms": 0.25}], "energy_above_that_mixture_meV_per_atom": 94}, "notes_on_the_results": {"notes": ["Through its 4 As, Sr shares edges with 4 Sr and 4 Cu, and corners with 4 Sr (Sr–As–Sr 139°) and 8 Cu. Through its 4 As, Cu shares edges with 4 Sr and 4 Cu, and corners with 8 Sr and 4 Cu (Cu–As–Cu 120°). That count leaves out Bi.", "The formation energy is relative to fcc Sr (ferromagnetic in r²SCAN+rVV10, unlike the real metal; the moments lower that metal by about 8 meV per Sr atom), fcc Cu, rhombohedral Bi and grey As.", "No lower state came from starting with parallel or opposed spins.", "No value is given for the states at the Fermi level or the Sommerfeld coefficient, since the k-mesh may be too coarse for them."], "on_the_method": {"known_error": "On compounds with a large volume per atom in our tests, it missed measured formation enthalpies by 0.06 eV per atom and volumes by 1.7% on average. Its competing phases and elements may have used any of our builds. Put on one zero, their energies agreed within 0.13 meV per atom in nine of ten, but about one magnetic run in fifty ended in another state."}}, "run_times": {"relaxation_and_ground_state": ["The learned potential PET-MAD, first guess at the structure, which DFT may not use (8 atoms): 10 s on 4 vCPUs (Intel Xeon).", "r²SCAN+rVV10 single point, 7 runs (8 atoms): from 8 s (196 k-points, light settings) to 29 s (432 k-points) on 4 vCPUs (Intel Xeon), summing to 2.1 min.", "r²SCAN+rVV10 single point, 4 runs (16 atoms, spin-polarised, light settings): from 9 s (96 k-points) to 20 s (98 k-points) on 16 vCPUs, summing to 56 s.", "r²SCAN+rVV10 relaxation (8 atoms, 196 k-points, 5 steps): 6 s on 16 vCPUs (AMD EPYC).", "r²SCAN+rVV10 single point with band energies (8 atoms, 256 k-points, bands at 115 k-points): 12 s on 16 vCPUs (AMD EPYC).", "r²SCAN+rVV10 single point with density of states (8 atoms, 147 k-points, 1,176-point k-mesh for the density of states): 6 s on 16 vCPUs (AMD EPYC).", "r²SCAN+rVV10+SOC single point with density of states (8 atoms, 147 k-points, 1,176-point k-mesh for the density of states): 21 s on 16 vCPUs (AMD EPYC).", "Together these used 36 vCPU-minutes."]}}